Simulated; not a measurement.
{"formula": "Lu2Ge2O7", "space_group": "P4_12_12", "property": "pair of antisites", "of": {"defect": "Ge and Lu on each other's sites", "charge": 0}, "method": {"name": "r²SCAN supercell, relaxed in a fixed cell", "program": "dft", "known_error": "It wasn't checked against measurement; in seven tests a larger cell changed it by up to 0.34 eV, and may change it by more where the two atoms aren't neighbours or leave their sites."}, "notes": ["Two nearby atoms of unlike elements, from among Ge and Lu, were exchanged in a supercell of 88 atoms that repeats every 9.5 Å, and all atoms were relaxed in the fixed cell.", "Only the neutral defect was calculated, though in a crystal with a gap a charged one may cost less.", "The remaining notes are on the crystal's structure and ground state.", "A real form can lie above another if it is made at high pressure or temperature. DFT can also misrank two forms, as r²SCAN puts rutile above anatase, and hcp Co above bcc.", "The gap in r²SCAN is typically 20 to 30% too narrow, by our tests."], "structure": {"cell": {"a": 6.726, "c": 12.235}, "sites": [["Lu", "8b", 0.1271, 0.3559, 0.1143], ["Ge", "8b", 0.101, 0.1496, 0.6322], ["O", "4a", 0.8045, 0.8045, 0], ["O", "8b", 0.0362, 0.0783, 0.871], ["O", "8b", 0.0646, 0.6624, 0.1793], ["O", "8b", 0.1429, 0.3216, 0.2938]], "relaxed_in": "r²SCAN", "starting_structure": "a calculated one from the Materials Project"}, "values": {"energy_to_exchange_two_nearby_atoms_eV": 3.75}, "ground_state": {"method": "r²SCAN", "program": "dft", "energy_above_hull_meV_per_atom": 18, "magnetic_order": "none"}, "notes_on_the_results": {"notes": ["The cheapest pair is Ge–Lu (3.54 Å), whose exchange takes 3.75 eV.", "The mean distance to the atoms that were nearest to each site goes from 1.76 to 2.09 Å with Lu on Ge's site (4 O, which end at 2.01 to 2.18 Å) and from 2.26 to 2.11 Å with Ge on Lu's site (6 O, which end at 1.75 to 3.20 Å). The distances that shorten by 0.4 Å or more, to under 3.6 Å, are 1 Ge–O from 2.23 to 1.75 Å, 1 Lu–O from 2.99 to 2.40 Å, 1 Ge–O from 2.32 to 1.89 Å, 1 Ge–O from 3.36 to 2.93 Å, 1 Ge–O from 3.83 to 3.40 Å, 1 Ge–O from 4.13 to 3.59 Å and 4 more, which may include new bonds. Besides, 2 O move by 0.6 Å.", "The crystal's gap in r²SCAN is 4.41 eV, and the swap leaves 4.0 electrons in it, about 0.4 eV above the valence band. Further filled levels lie up to about 0.2 eV above the valence band.", "A learned potential (PET-OMat) gave DFT its first guesses, and found no other low minimum by pushing the atoms around this pair, leaving aside any in which it goes back. Also relaxed: Ge–Lu (3.61 Å), 0.22 eV higher; Ge–Lu (3.19 Å), 0.36 eV higher.", "The remaining notes are on the crystal's structure and ground state.", "The crystal lies 18 meV per atom above another structure of this formula, one built by analogy with a form of Ho₂Ge₂O₇, in space group Fd-3m."]}, "run_times": {"this_property": ["The learned potential PET-OMat, relaxations of a supercell with an antisite pair (88 atoms, 3 defect positions): 2.1 min on 16 vCPUs (AMD EPYC).", "r²SCAN relaxation in a fixed cell, 4 runs (88 atoms, 4 k-points): from 38 s to 42 s (both of those: 6 steps) on 16 vCPUs (AMD EPYC), summing to 2.6 min.", "r²SCAN single point, 8 runs: from 28 s (44 atoms, 54 k-points) to 1.8 min (88 atoms, 3×3×3 k-mesh) on 16 vCPUs (AMD EPYC), summing to 7.2 min.", "r²SCAN single point (44 atoms, 8 k-points): 21 s on 4 vCPUs (AMD EPYC).", "Together these used 3.2 vCPU-hours.", "Its runs, timed or not, include those on the perfect crystal."]}}